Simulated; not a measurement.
{"pair": "Mo–Sn", "atomic_numbers": [42, 50], "series": ["Short-range repulsion between Mo and another atom", "Short-range repulsion between Sn and another atom"], "about": "The energy of two neutral atoms as they're pushed together, over that of the separate atoms in the same method. It sets how an ion scatters and slows in plasma etching, sputtering and implantation. Each value is that of the lowest electronic state found with the nuclei at rest. A real collision can be too fast to stay in that state, and can eject electrons, and in a solid the neighbours change the last few eV.", "method": "All-electron calculations in PySCF, spin-unrestricted, with scalar relativity (spin-free X2C), Gaussian nuclei, density fitting and no spin–orbit coupling. The basis is Dyall's uncontracted all-electron triple-zeta one, to which we added even-tempered diffuse functions, and d and f functions in its gaps. It has no counterpoise correction. Of the functionals, r²SCAN is the main one, and only ωB97M-V has a term for dispersion.", "search": "At each distance r²SCAN searched the spins and the numbers of filled σ, π, δ and φ orbitals, in the like double-zeta basis, with real orbitals and the symmetry C2v. It moved one electron at a time, tried the neighbouring distances' configurations and orbitals, and tried opposite spins on the two atoms. The other methods ranked up to twelve of its configurations within 2 eV of its lowest, in that basis. Its own lowest few and each of theirs were then run in the triple-zeta basis, where each method gives its lowest. They all start from r²SCAN's orbitals, so they can miss a state that it puts higher or lacks, as where Hartree–Fock would part the two spins further, or slide into another of the same symmetry. No solution's stability was tested, so one may be a saddle point, and too high. For each free atom, up to eight within 2 eV were run in every method. A d-block atom was also run from every high-spin filling of its s and d orbitals, and of their hybrids. Under about 100 eV, Hartree–Fock then made a like search of its own for the pair, and gives the lower of its two results. MP2 and CCSD(T) weren't run on that search's states.", "correlated_methods": "CCSD(T) is unrestricted MP2 in the triple-zeta basis, plus the difference between CCSD(T) and MP2 in the double-zeta one, without its highest empty orbitals. For the pair it's the lowest over the configurations that are lowest in r²SCAN, ωB97M-V or MP2. A run with an amplitude over 0.6 has broken down, and isn't counted, for the pair or for an atom. CCSD(T) also needs the same Hartree–Fock determinant in both bases. So under 100 eV it isn't given where a jump in the difference between their MP2 correlation energies suggests otherwise, as at about 0.2% of points. MP2 and CCSD(T) correlate the outer 36 of the 92 electrons, and are given only at distances where a gap still lies between those and the rest. In MP2 tests of four heavy pairs that freeze shallow shells, that raised the repulsion by up to 4% at 20 to 110 eV, and by up to 16% at a few eV.", "formulas": "ZBL, Kr–C and Molière aren't calculations of this pair. They're the general screened Coulomb formulas that simulators of sputtering and implantation use, with the last two on Firsov's screening length, as in SDTrimSP's manual (Mutzke et al., report IPP 2019-02).", "numerical_checks": "A sample of 89 pairs was searched again, about twice as widely. Atoms with open d shells are the hardest to search, and there is one such atom in 39 of those pairs, and two in 14. Of the sample's 1845 distances, the second search was over 0.05 eV lower at 5 (at worst by 0.08 eV, for Mg–La at 2.2 Å, or 4% of its energy of 2.11 eV), and the first at 4 (at worst by 0.12 eV, for Br–Zr at 2 Å, or 7.1% of its energy of -1.67 eV). At 24 test geometries of 12 pairs, a much finer grid, exact integrals on the same density, and dropping fewer nearly dependent functions each moved r²SCAN's repulsion by at most 0.004 eV, and at most 0.7%.", "lab_check": "This sort of pair hasn't been checked against measurements, which we have only for pairs of noble gases. Pairs of noble gases missed our check against 26 curves of 14 pairs, which were fitted to the scattering of fast beams between 1954 and 1974, and mostly come from one review (Leonas, Sov. Phys. Usp. 15, 266 (1973)). At the middles of those curves, from 0.4 to 78 eV, r²SCAN's closest approach is off by a mean 5.4% (the mark was 5%, the signed mean is +3.7% and the worst 13%), CCSD(T)'s by 5.4% and the ZBL formula's by 9.7%. In its changes between pairs, of a mean 0.61 Å, r²SCAN is off by 21% (the mark was a third), with the right sign in 219 of the 222 over 0.1 Å.", "doubts": ["Some of these results are doubtful; see the notes after them."], "free_atoms_in_r²SCAN": {"Mo": {"spin": 6, "highest_filled_level_eV": -4.82}, "Sn": {"spin": 2, "highest_filled_level_eV": -4.41}}, "energies_eV": [{"distance_Å": 0.35, "r²SCAN": 8309.0, "LDA": 8284.3, "PBE0": 8303.9, "ωB97M-V": 8308.9, "Hartree–Fock": 8327.8, "ZBL": 8328.7, "Kr–C": 7815.2, "Molière": 8749.9}, {"distance_Å": 0.4, "r²SCAN": 5697.1, "LDA": 5676.1, "PBE0": 5692.7, "ωB97M-V": 5696.3, "Hartree–Fock": 5711.0, "MP2": 5702.5, "CCSD(T)": 5704.5, "ZBL": 5759.5, "Kr–C": 5377.0, "Molière": 6293.0}, {"distance_Å": 0.45, "r²SCAN": 4074.4, "LDA": 4056.6, "PBE0": 4071.3, "ωB97M-V": 4074.1, "Hartree–Fock": 4088.0, "MP2": 4079.4, "CCSD(T)": 4080.9, "ZBL": 4094.7, "Kr–C": 3797.4, "Molière": 4624.7}, {"distance_Å": 0.5, "r²SCAN": 3020.3, "LDA": 3006.7, "PBE0": 3018.1, "ωB97M-V": 3020.6, "Hartree–Fock": 3031.8, "MP2": 3024.9, "CCSD(T)": 3025.9, "ZBL": 2977.3, "Kr–C": 2740.7, "Molière": 3453.0}, {"distance_Å": 0.6, "r²SCAN": 1737.5, "LDA": 1725.8, "PBE0": 1735.6, "ωB97M-V": 1737.4, "Hartree–Fock": 1749.8, "MP2": 1739.3, "CCSD(T)": 1741.2, "ZBL": 1658.8, "Kr–C": 1503.6, "Molière": 1990.8}, {"distance_Å": 0.7, "r²SCAN": 1011.8, "LDA": 1002.6, "PBE0": 1010.2, "ωB97M-V": 1011.7, "Hartree–Fock": 1021.6, "MP2": 1012.5, "CCSD(T)": 1014.2, "ZBL": 974.1, "Kr–C": 869.9, "Molière": 1184.0}, {"distance_Å": 0.8, "r²SCAN": 596.5, "LDA": 589.6, "PBE0": 595.3, "ωB97M-V": 596.2, "Hartree–Fock": 603.8, "MP2": 596.2, "CCSD(T)": 597.6, "ZBL": 594.8, "Kr–C": 523.0, "Molière": 719.6}, {"distance_Å": 0.9, "r²SCAN": 368.0, "LDA": 362.5, "PBE0": 367.1, "ωB97M-V": 367.7, "Hartree–Fock": 374.2, "MP2": 367.3, "CCSD(T)": 368.6, "ZBL": 374.6, "Kr–C": 323.5, "Molière": 444.4}, {"distance_Å": 1.0, "r²SCAN": 237.2, "LDA": 232.4, "PBE0": 236.4, "ωB97M-V": 236.7, "Hartree–Fock": 243.0, "MP2": 236.1, "CCSD(T)": 237.4, "ZBL": 242.0, "Kr–C": 204.4, "Molière": 277.9}, {"distance_Å": 1.1, "r²SCAN": 157.1, "LDA": 152.7, "PBE0": 156.5, "ωB97M-V": 156.5, "Hartree–Fock": 163.1, "MP2": 155.7, "CCSD(T)": 157.2, "ZBL": 159.9, "Kr–C": 131.2, "Molière": 175.6}, {"distance_Å": 1.2, "r²SCAN": 105.3, "LDA": 101.1, "PBE0": 104.7, "ωB97M-V": 104.6, "Hartree–Fock": 111.4, "MP2": 103.6, "CCSD(T)": 105.2, "ZBL": 107.7, "Kr–C": 85.19, "Molière": 111.8}, {"distance_Å": 1.3, "r²SCAN": 70.97, "LDA": 67.07, "PBE0": 70.49, "ωB97M-V": 70.27, "Hartree–Fock": 76.83, "MP2": 69.11, "CCSD(T)": 70.7, "ZBL": 73.92, "Kr–C": 55.86, "Molière": 71.74}, {"distance_Å": 1.4, "r²SCAN": 47.52, "LDA": 44.39, "PBE0": 47.42, "ωB97M-V": 47.43, "Hartree–Fock": 53.12, "MP2": 46.2, "CCSD(T)": 47.63, "ZBL": 51.57, "Kr–C": 36.91, "Molière": 46.29}, {"distance_Å": 1.5, "r²SCAN": 31.7, "LDA": 28.99, "PBE0": 31.75, "ωB97M-V": 31.72, "Hartree–Fock": 36.08, "MP2": 31.17, "CCSD(T)": 31.84, "ZBL": 36.52, "Kr–C": 24.54, "Molière": 30.02}, {"distance_Å": 1.6, "r²SCAN": 20.33, "LDA": 18.15, "PBE0": 20.42, "ωB97M-V": 20.61, "Hartree–Fock": 24.43, "MP2": 20.19, "CCSD(T)": 20.49, "ZBL": 26.22, "Kr–C": 16.4, "Molière": 19.56}, {"distance_Å": 1.8, "r²SCAN": 7.586, "LDA": 5.757, "PBE0": 7.741, "ωB97M-V": 7.917, "Hartree–Fock": 11.21, "MP2": 7.819, "CCSD(T)": 7.715, "ZBL": 14.0, "Kr–C": 7.415, "Molière": 8.396}, {"distance_Å": 2.0, "r²SCAN": 1.953, "LDA": 0.364, "PBE0": 2.133, "ωB97M-V": 2.3, "Hartree–Fock": 5.019, "MP2": 2.085, "CCSD(T)": 2.078, "ZBL": 7.777, "Kr–C": 3.397, "Molière": 3.649}, {"distance_Å": 2.2, "r²SCAN": -0.373, "LDA": -1.731, "PBE0": -0.176, "ωB97M-V": -0.025, "Hartree–Fock": 2.078, "MP2": 0.246, "CCSD(T)": -0.213, "ZBL": 4.453, "Kr–C": 1.573, "Molière": 1.602}, {"distance_Å": 2.4, "r²SCAN": -1.184, "LDA": -2.412, "PBE0": -1.018, "ωB97M-V": -0.918, "Hartree–Fock": 0.702, "MP2": -0.802, "CCSD(T)": -1.087, "ZBL": 2.609, "Kr–C": 0.734, "Molière": 0.709}], "closest_approach": {"about": "The turning point of a head-on collision with that energy in the centre-of-mass frame, by interpolating each method's energies.", "values": [{"energy_eV": 1, "distance_Å": {"r²SCAN": 2.061, "LDA": 1.963, "PBE0": 2.075, "ωB97M-V": 2.089, "Hartree–Fock": 2.339, "MP2": 2.1, "CCSD(T)": 2.072, "ZBL": 2.775, "Kr–C": 2.319, "Molière": 2.315}, "formulas'_errors_in_%_of_r²SCAN's_distance": {"ZBL": 34.7, "Kr–C": 12.5, "Molière": 12.4}, "of_the_methods_but_Hartree–Fock": {"spread_in_%_of_r²SCAN's_distance": 6.6, "against_ZBL": "all stop the atoms closer together"}}, {"energy_eV": 3, "distance_Å": {"r²SCAN": 1.947, "LDA": 1.88, "PBE0": 1.955, "ωB97M-V": 1.963, "Hartree–Fock": 2.12, "MP2": 1.949, "CCSD(T)": 1.952, "ZBL": 2.347, "Kr–C": 2.032, "Molière": 2.047}, "formulas'_errors_in_%_of_r²SCAN's_distance": {"ZBL": 20.6, "Kr–C": 4.4, "Molière": 5.2}, "of_the_methods_but_Hartree–Fock": {"spread_in_%_of_r²SCAN's_distance": 4.3, "against_ZBL": "all stop the atoms closer together"}}, {"energy_eV": 10, "distance_Å": {"r²SCAN": 1.747, "LDA": 1.712, "PBE0": 1.75, "ωB97M-V": 1.754, "Hartree–Fock": 1.829, "MP2": 1.752, "CCSD(T)": 1.75, "ZBL": 1.913, "Kr–C": 1.724, "Molière": 1.758}, "formulas'_errors_in_%_of_r²SCAN's_distance": {"ZBL": 9.5, "Kr–C": -1.3, "Molière": 0.6}, "of_the_methods_but_Hartree–Fock": {"spread_in_%_of_r²SCAN's_distance": 2.4, "against_ZBL": "all stop the atoms closer together"}}, {"energy_eV": 30, "distance_Å": {"r²SCAN": 1.513, "LDA": 1.492, "PBE0": 1.513, "ωB97M-V": 1.513, "Hartree–Fock": 1.548, "MP2": 1.509, "CCSD(T)": 1.514, "ZBL": 1.559, "Kr–C": 1.451, "Molière": 1.5}, "formulas'_errors_in_%_of_r²SCAN's_distance": {"ZBL": 3.0, "Kr–C": -4.1, "Molière": -0.8}, "of_the_methods_but_Hartree–Fock": {"spread_in_%_of_r²SCAN's_distance": 1.4, "against_ZBL": "all stop the atoms closer together"}}, {"energy_eV": 100, "distance_Å": {"r²SCAN": 1.213, "LDA": 1.203, "PBE0": 1.212, "ωB97M-V": 1.211, "Hartree–Fock": 1.229, "MP2": 1.209, "CCSD(T)": 1.213, "ZBL": 1.219, "Kr–C": 1.163, "Molière": 1.225}, "formulas'_errors_in_%_of_r²SCAN's_distance": {"ZBL": 0.5, "Kr–C": -4.2, "Molière": 1.0}, "of_the_methods_but_Hartree–Fock": {"spread_in_%_of_r²SCAN's_distance": 0.9, "against_ZBL": "all stop the atoms closer together"}}, {"energy_eV": 300, "distance_Å": {"r²SCAN": 0.946, "LDA": 0.942, "PBE0": 0.945, "ωB97M-V": 0.945, "Hartree–Fock": 0.95, "MP2": 0.945, "CCSD(T)": 0.946, "ZBL": 0.95, "Kr–C": 0.916, "Molière": 0.984}, "formulas'_errors_in_%_of_r²SCAN's_distance": {"ZBL": 0.5, "Kr–C": -3.1, "Molière": 4.0}, "of_the_methods_but_Hartree–Fock": {"spread_in_%_of_r²SCAN's_distance": 0.4, "against_ZBL": "all stop the atoms closer together"}}, {"energy_eV": 1000, "distance_Å": {"r²SCAN": 0.702, "LDA": 0.7, "PBE0": 0.702, "ωB97M-V": 0.702, "Hartree–Fock": 0.704, "MP2": 0.702, "CCSD(T)": 0.703, "ZBL": 0.695, "Kr–C": 0.674, "Molière": 0.733}, "formulas'_errors_in_%_of_r²SCAN's_distance": {"ZBL": -1.0, "Kr–C": -4.1, "Molière": 4.5}, "of_the_methods_but_Hartree–Fock": {"spread_in_%_of_r²SCAN's_distance": 0.3, "against_ZBL": "all stop the atoms farther apart"}}, {"energy_eV": 3000, "distance_Å": {"r²SCAN": 0.501, "LDA": 0.5, "PBE0": 0.501, "ωB97M-V": 0.501, "Hartree–Fock": 0.502, "MP2": 0.501, "CCSD(T)": 0.501, "ZBL": 0.4988, "Kr–C": 0.4858, "Molière": 0.525}, "formulas'_errors_in_%_of_r²SCAN's_distance": {"ZBL": -0.5, "Kr–C": -3.1, "Molière": 4.7}, "of_the_methods_but_Hartree–Fock": {"spread_in_%_of_r²SCAN's_distance": 0.2, "against_ZBL": "all stop the atoms farther apart"}}]}, "momentum_transfer_cross_section": {"about": "The classical scattering integral of 1 − cos θ over the impact area, at that energy in the centre-of-mass frame, by our own quadrature. A calculated curve counts only where it's positive, so the pair's attraction is left out. The nuclear stopping is the energy that the moving atom loses to one at rest, integrated over the impact area, and so is that area times half its loss in a head-on collision. It's for the elements' mean masses, and leaves out electronic stopping.", "values": [{"energy_eV": 100, "area_Å²": {"r²SCAN": 5.37, "LDA": 5.27, "PBE0": 5.36, "ωB97M-V": 5.35, "MP2": 5.31, "CCSD(T)": 5.36, "ZBL": 5.41, "Kr–C": 4.86, "Molière": 5.32}, "formulas'_errors_in_%_of_r²SCAN's_area": {"ZBL": 0.7, "Kr–C": -9.5, "Molière": -0.9}, "nuclear_stopping": {"Mo on Sn": {"energy_in_the_laboratory_eV": 181, "eV_Å²": {"r²SCAN": 480.0, "ZBL": 483.0}}, "Sn on Mo": {"energy_in_the_laboratory_eV": 224, "eV_Å²": {"r²SCAN": 594.0, "ZBL": 598.0}}}}, {"energy_eV": 300, "area_Å²": {"r²SCAN": 3.35, "LDA": 3.32, "PBE0": 3.35, "ωB97M-V": 3.35, "MP2": 3.34, "CCSD(T)": 3.35, "ZBL": 3.35, "Kr–C": 3.1, "Molière": 3.53}, "formulas'_errors_in_%_of_r²SCAN's_area": {"ZBL": -0.1, "Kr–C": -7.5, "Molière": 5.1}, "nuclear_stopping": {"Mo on Sn": {"energy_in_the_laboratory_eV": 542, "eV_Å²": {"r²SCAN": 900.0, "ZBL": 899.0}}, "Sn on Mo": {"energy_in_the_laboratory_eV": 671, "eV_Å²": {"r²SCAN": 1110.0, "ZBL": 1110.0}}}}, {"energy_eV": 1000, "area_Å²": {"r²SCAN": 1.87, "LDA": 1.86, "PBE0": 1.87, "ωB97M-V": 1.87, "MP2": 1.87, "CCSD(T)": 1.87, "ZBL": 1.85, "Kr–C": 1.74, "Molière": 2.05}, "formulas'_errors_in_%_of_r²SCAN's_area": {"ZBL": -0.8, "Kr–C": -6.8, "Molière": 9.7}, "nuclear_stopping": {"Mo on Sn": {"energy_in_the_laboratory_eV": 1808, "eV_Å²": {"r²SCAN": 1670.0, "ZBL": 1660.0}}, "Sn on Mo": {"energy_in_the_laboratory_eV": 2237, "eV_Å²": {"r²SCAN": 2070.0, "ZBL": 2050.0}}}}, {"energy_eV": 3000, "area_Å²": {"r²SCAN": 1.02, "LDA": 1.01, "PBE0": 1.02, "ωB97M-V": 1.02, "MP2": 1.02, "CCSD(T)": 1.02, "ZBL": 0.994, "Kr–C": 0.941, "Molière": 1.11}, "formulas'_errors_in_%_of_r²SCAN's_area": {"ZBL": -2.3, "Kr–C": -7.6, "Molière": 9.4}, "nuclear_stopping": {"Mo on Sn": {"energy_in_the_laboratory_eV": 5425, "eV_Å²": {"r²SCAN": 2730.0, "ZBL": 2670.0}}, "Sn on Mo": {"energy_in_the_laboratory_eV": 6712, "eV_Å²": {"r²SCAN": 3380.0, "ZBL": 3300.0}}}}]}, "electronic_states": {"about": "In r²SCAN. The screening is the energy as a share of the bare nuclei's repulsion. The spin is the excess of electrons with one spin over those with the other, or 2S. Where S² is well over S(S + 1), the determinant mixes several spin states, and its spin needn't be the true ground state's. Other methods' spins are given where their lowest configuration's differs. A dipole is positive if the second atom's end is. The next configuration's energy is over the lowest's, and is given only where one that was run lies within 1 eV. It has to differ in its numbers of σ, π, δ or φ electrons, or of doubly filled orbitals.", "values": [{"distance_Å": 0.35, "screening": 0.0962, "electrons": "35 σ, 38 π, 15 δ, 4 φ", "spin": 4, "S²": 6.01, "highest_filled_level_eV": -5.06, "dipole_D": -1.13, "next_configuration_eV": 0.48, "starts_tried": 18}, {"distance_Å": 0.4, "screening": 0.0754, "electrons": "36 σ, 38 π, 14 δ, 4 φ", "spin": 4, "S²": 6.02, "highest_filled_level_eV": -4.76, "dipole_D": -2.63, "spin_in_other_methods": {"LDA": 0, "PBE0": 2, "ωB97M-V": 2, "MP2": 0}, "next_configuration_eV": 0.0, "starts_tried": 21}, {"distance_Å": 0.45, "screening": 0.0606, "electrons": "36 σ, 38 π, 14 δ, 4 φ", "spin": 4, "S²": 6.02, "highest_filled_level_eV": -4.72, "dipole_D": -3.41, "spin_in_other_methods": {"LDA": 0, "ωB97M-V": 2, "MP2": 0}, "next_configuration_eV": 0.15, "starts_tried": 27}, {"distance_Å": 0.5, "screening": 0.0499, "electrons": "36 σ, 38 π, 16 δ, 2 φ", "spin": 6, "S²": 12.04, "highest_filled_level_eV": -4.75, "dipole_D": -3.78, "starts_tried": 32}, {"distance_Å": 0.6, "screening": 0.0345, "electrons": "36 σ, 40 π, 16 δ", "spin": 0, "S²": 0.0, "highest_filled_level_eV": -4.85, "dipole_D": -5.23, "starts_tried": 16}, {"distance_Å": 0.7, "screening": 0.0234, "electrons": "36 σ, 40 π, 16 δ", "spin": 0, "S²": 0.0, "highest_filled_level_eV": -4.57, "dipole_D": -4.95, "starts_tried": 13}, {"distance_Å": 0.8, "screening": 0.0158, "electrons": "36 σ, 40 π, 16 δ", "spin": 0, "S²": 0.0, "highest_filled_level_eV": -4.57, "dipole_D": -5.2, "starts_tried": 11}, {"distance_Å": 0.9, "screening": 0.011, "electrons": "36 σ, 40 π, 16 δ", "spin": 0, "S²": 0.0, "highest_filled_level_eV": -4.63, "dipole_D": -5.73, "starts_tried": 11}, {"distance_Å": 1.0, "screening": 0.00784, "electrons": "36 σ, 40 π, 16 δ", "spin": 0, "S²": 0.0, "highest_filled_level_eV": -4.65, "dipole_D": -5.99, "starts_tried": 14}, {"distance_Å": 1.1, "screening": 0.00571, "electrons": "36 σ, 40 π, 16 δ", "spin": 0, "S²": 0.0, "highest_filled_level_eV": -4.73, "dipole_D": -5.54, "starts_tried": 14}, {"distance_Å": 1.2, "screening": 0.00418, "electrons": "36 σ, 40 π, 16 δ", "spin": 0, "S²": 0.0, "highest_filled_level_eV": -4.44, "dipole_D": -4.64, "starts_tried": 36}, {"distance_Å": 1.3, "screening": 0.00305, "electrons": "36 σ, 40 π, 16 δ", "spin": 0, "S²": 0.0, "highest_filled_level_eV": -3.68, "dipole_D": -3.71, "spin_in_other_methods": {"Hartree–Fock": 2}, "next_configuration_eV": 0.13, "starts_tried": 36}, {"distance_Å": 1.4, "screening": 0.0022, "electrons": "37 σ, 40 π, 15 δ", "spin": 2, "S²": 2.02, "highest_filled_level_eV": -4.04, "dipole_D": -1.56, "spin_in_other_methods": {"ωB97M-V": 0, "MP2": 0}, "next_configuration_eV": 0.67, "starts_tried": 31}, {"distance_Å": 1.5, "screening": 0.00157, "electrons": "38 σ, 40 π, 14 δ", "spin": 4, "S²": 6.07, "highest_filled_level_eV": -3.67, "dipole_D": 0.17, "spin_in_other_methods": {"LDA": 2, "ωB97M-V": 2, "MP2": 2, "CCSD(T)": 2}, "next_configuration_eV": 0.09, "starts_tried": 35}, {"distance_Å": 1.6, "screening": 0.00108, "electrons": "38 σ, 40 π, 14 δ", "spin": 4, "S²": 6.07, "highest_filled_level_eV": -4.0, "dipole_D": -0.26, "starts_tried": 27}, {"distance_Å": 1.8, "screening": 0.000452, "electrons": "38 σ, 40 π, 14 δ", "spin": 4, "S²": 6.12, "highest_filled_level_eV": -4.48, "dipole_D": -0.9, "starts_tried": 28}, {"distance_Å": 2.0, "screening": 0.000129, "electrons": "38 σ, 40 π, 14 δ", "spin": 4, "S²": 6.24, "highest_filled_level_eV": -4.76, "dipole_D": -1.36, "spin_in_other_methods": {"MP2": 2}, "starts_tried": 28}, {"distance_Å": 2.2, "screening": -2.71e-05, "electrons": "38 σ, 40 π, 14 δ", "spin": 4, "S²": 6.51, "highest_filled_level_eV": -4.59, "dipole_D": -1.71, "next_configuration_eV": 0.46, "starts_tried": 29}, {"distance_Å": 2.4, "screening": -9.4e-05, "electrons": "38 σ, 40 π, 14 δ", "spin": 4, "S²": 6.89, "highest_filled_level_eV": -4.4, "dipole_D": -2.02, "next_configuration_eV": 0.06, "starts_tried": 33}]}, "convergence_with_the_basis": [{"distance_Å": 0.5, "r²SCAN_eV": {"double_zeta": 3044.0, "triple_zeta": 3020.3, "quadruple_zeta": 3007.1}, "triple_over_quadruple_in_%": 0.4}, {"distance_Å": 0.9, "r²SCAN_eV": {"double_zeta": 372.3, "triple_zeta": 368.0, "quadruple_zeta": 366.3}, "triple_over_quadruple_in_%": 0.5}, {"distance_Å": 1.5, "r²SCAN_eV": {"double_zeta": 32.05, "triple_zeta": 31.7, "quadruple_zeta": 31.57}, "triple_over_quadruple_in_%": 0.4}, {"distance_Å": 2.0, "r²SCAN_eV": {"double_zeta": 2.029, "triple_zeta": 1.953, "quadruple_zeta": 1.927}, "triple_over_quadruple_in_%": 1.3}], "against_VASP": {"about": "How close VASP's PAW files can come. These are other runs than those above: r²SCAN without spin and with Fermi smearing of 0.3 eV, for the pair and its atoms, so that both codes treat spin and occupations alike. The values are free energies. VASP had its PBE-made files, a cubic box of 11 Å and the stated cutoff. Its error is against PySCF with all electrons, and includes those of its frozen cores, its overlapping spheres, its cutoff and its box, and that of PySCF's basis. The box's reached 3.5% in tests with Cs, at 3 eV. VASP's error is given as a percentage only where the all-electron repulsion is over 3 eV. A null is a run that didn't converge or finish, as VASP's may not where its spheres overlap far.", "values": [{"distance_Å": 1.0, "all_electrons_eV": 233.4, "VASP_eV": {"Mo and Sn at 400 eV": 53.78, "Mo_pv and Sn_d at 400 eV": 123.0, "Mo_sv_GW and Sn_sv_GW at 900 eV": 260.2}, "error_in_%": {"Mo and Sn at 400 eV": -77.0, "Mo_pv and Sn_d at 400 eV": -47.3, "Mo_sv_GW and Sn_sv_GW at 900 eV": 11.5}}, {"distance_Å": 1.1, "all_electrons_eV": 153.3, "VASP_eV": {"Mo and Sn at 400 eV": 40.42, "Mo_pv and Sn_d at 400 eV": 79.03, "Mo_sv_GW and Sn_sv_GW at 900 eV": 162.6}, "error_in_%": {"Mo and Sn at 400 eV": -73.6, "Mo_pv and Sn_d at 400 eV": -48.4, "Mo_sv_GW and Sn_sv_GW at 900 eV": 6.0}}, {"distance_Å": 1.2, "all_electrons_eV": 101.5, "VASP_eV": {"Mo and Sn at 400 eV": 30.25, "Mo_pv and Sn_d at 400 eV": 52.5, "Mo_sv_GW and Sn_sv_GW at 900 eV": 104.2}, "error_in_%": {"Mo and Sn at 400 eV": -70.2, "Mo_pv and Sn_d at 400 eV": -48.3, "Mo_sv_GW and Sn_sv_GW at 900 eV": 2.7}}, {"distance_Å": 1.3, "all_electrons_eV": 66.98, "VASP_eV": {"Mo and Sn at 400 eV": 22.25, "Mo_pv and Sn_d at 400 eV": 36.38, "Mo_sv_GW and Sn_sv_GW at 900 eV": 67.84}, "error_in_%": {"Mo and Sn at 400 eV": -66.8, "Mo_pv and Sn_d at 400 eV": -45.7, "Mo_sv_GW and Sn_sv_GW at 900 eV": 1.3}}, {"distance_Å": 1.4, "all_electrons_eV": 43.88, "VASP_eV": {"Mo and Sn at 400 eV": 16.04, "Mo_pv and Sn_d at 400 eV": 25.96, "Mo_sv_GW and Sn_sv_GW at 900 eV": 44.16}, "error_in_%": {"Mo and Sn at 400 eV": -63.5, "Mo_pv and Sn_d at 400 eV": -40.8, "Mo_sv_GW and Sn_sv_GW at 900 eV": 0.6}}, {"distance_Å": 1.5, "all_electrons_eV": 28.29, "VASP_eV": {"Mo and Sn at 400 eV": 11.28, "Mo_pv and Sn_d at 400 eV": 18.57, "Mo_sv_GW and Sn_sv_GW at 900 eV": 28.36}, "error_in_%": {"Mo and Sn at 400 eV": -60.1, "Mo_pv and Sn_d at 400 eV": -34.4, "Mo_sv_GW and Sn_sv_GW at 900 eV": 0.2}}, {"distance_Å": 1.6, "all_electrons_eV": 17.67, "VASP_eV": {"Mo and Sn at 400 eV": 7.578, "Mo_pv and Sn_d at 400 eV": 12.91, "Mo_sv_GW and Sn_sv_GW at 900 eV": 17.67}, "error_in_%": {"Mo and Sn at 400 eV": -57.1, "Mo_pv and Sn_d at 400 eV": -26.9, "Mo_sv_GW and Sn_sv_GW at 900 eV": 0.0}}, {"distance_Å": 1.8, "all_electrons_eV": 5.265, "VASP_eV": {"Mo and Sn at 400 eV": 2.177, "Mo_pv and Sn_d at 400 eV": 4.638, "Mo_sv_GW and Sn_sv_GW at 900 eV": 5.251}, "error_in_%": {"Mo and Sn at 400 eV": -58.6, "Mo_pv and Sn_d at 400 eV": -11.9, "Mo_sv_GW and Sn_sv_GW at 900 eV": -0.3}}, {"distance_Å": 2.0, "all_electrons_eV": -0.504, "VASP_eV": {"Mo and Sn at 400 eV": -1.317, "Mo_pv and Sn_d at 400 eV": -0.473, "Mo_sv_GW and Sn_sv_GW at 900 eV": -0.512}}, {"distance_Å": 2.2, "all_electrons_eV": -2.906, "VASP_eV": {"Mo and Sn at 400 eV": -3.117, "Mo_pv and Sn_d at 400 eV": -2.873, "Mo_sv_GW and Sn_sv_GW at 900 eV": -2.908}}, {"distance_Å": 2.4, "all_electrons_eV": -3.657, "VASP_eV": {"Mo and Sn at 400 eV": -3.712, "Mo_pv and Sn_d at 400 eV": -3.637, "Mo_sv_GW and Sn_sv_GW at 900 eV": -3.654}}]}, "notes_on_the_results": {"doubts": ["At 1.5 Å a coupled-cluster amplitude is over 0.25, so one determinant describes the pair poorly, and MP2 and CCSD(T) are less sure there."]}, "run_times": ["a free atom's levels in PySCF, in r²SCAN and then Hartree–Fock, to choose its frozen core, 2 runs (1 atoms): 9 to 10 s each on 16 vCPUs (AMD EPYC).", "all-electron runs of a free atom in PySCF: a search of its configurations in r²SCAN, and then LDA, PBE0, ωB97M-V, Hartree–Fock, MP2 and CCSD(T), 2 runs (1 atoms): 44 to 209 s each on 16 vCPUs (AMD EPYC).", "all-electron runs of the pair at each distance in PySCF: a search of its configurations in r²SCAN, and then LDA, PBE0, ωB97M-V, Hartree–Fock, MP2 and CCSD(T) (2 atoms): 9,765 s on 32 vCPUs (AMD EPYC).", "a search of the pair's configurations, in all-electron Hartree–Fock in PySCF (2 atoms): 4,529 s on 16 vCPUs (AMD EPYC).", "all-electron runs of a free atom in PySCF, from each high-spin filling of its s and d orbitals: r²SCAN, LDA, PBE0, ωB97M-V, Hartree–Fock, MP2 and CCSD(T) (1 atoms): 227 s on 16 vCPUs (AMD EPYC).", "all-electron r²SCAN single points without spin in PySCF, of the pair and its atoms (2 atoms): 127 s on 16 vCPUs (AMD EPYC)."]}